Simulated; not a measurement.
{"formula": "CaC2", "space_group": "R-3m", "property": "refractive index and optical absorption", "method": {"name": "r²SCAN by independent particles, moved to HSE06's gap, without excitons, local fields, phonons or spin–orbit coupling", "program": "dft", "known_error": "In our tests on 54 crystals with direct gaps over 1.2 eV, it missed the refractive index measured below the gap by 3% on average, while Abbe numbers were about a quarter too high, and absorption near the edge was often only half the measured."}, "notes": ["Local fields, which are strong in a molecule or a molecular ion, would lower the index most along its bonds, and can halve the birefringence.", "Coordinates of k are in the reciprocal axes of the conventional cell.", "The remaining notes are on the crystal's structure and ground state.", "The gap in r²SCAN is typically 20 to 30% too narrow, by our tests."], "values": {"refractive_index_at_long_wavelengths": 1.92, "electronic_permittivity": 3.68, "refractive_index_at_589_nm": 1.97, "refractive_index_at_589_nm_by_polarisation": {"across c": 1.82, "along c": 2.24}, "birefringence_at_long_wavelengths": 0.369, "birefringence_at_589_nm": 0.415, "abbe_number": 25, "onset_of_direct_absorption_at_1_per_μm_eV": 5.16, "onset_above_band_gap_eV": 1.1, "onset_of_direct_absorption_at_10_per_μm_eV": 5.23, "direct_absorption_at_589_nm_per_μm": 0, "efficiency_of_an_ideal_solar_cell_0.5_μm_thick_by_direct_absorption_percent": 0.0}, "measured": ["Measured on CaC2 (tetragonal, I4/mmm): refractive index 1.75 (at 589 nm, 298 K).", "Measured on CaC2 (I4/mmm): refractive index 1.75.", "Measured on CaC2 (tetragonal, I4/mmm): refractive index 1.75 (at 589 nm, single value).", "Measured on CaC2 (phase not stated): refractive index 1.75 (at 589 nm, tetragonal form).", "Measured on CaC2 (orthorhombic): size of the birefringence 0.05.", "Measured on CaC2 (I4/mmm): size of the birefringence 0.05 (at 589 nm)."], "structure": {"cell": {"a": 3.862, "c": 11.784}, "sites": [["Ca", "3a", 0, 0, 0], ["C", "6c", 0, 0, 0.4471]], "relaxed_in": "r²SCAN", "starting_structure": "a calculated one from the Materials Project"}, "ground_state": {"method": "r²SCAN", "program": "dft", "energy_above_hull_meV_per_atom": 142, "magnetic_order": "none"}, "notes_on_the_results": {"notes": ["Every transition is moved up by 0.84 eV, which makes the least direct gap 5.16 eV, as in HSE06. The band gap in HSE06 is 4.07 eV, and without phonons nothing is absorbed between the two.", "The transition across r²SCAN's least direct gap, at a point near k = (0, 0.45, 1.3), is weak: its Kane energy 2|p|²/m is 0.97 eV, as a mean over polarisations (0.16 across c and 2.6 along c). The first transition at that point whose mean Kane energy is 1 eV or more lies 1.26 eV higher. But absorption is strong just above that gap, so the transition across the least direct gap doesn't describe the edge.", "The polarisations' onsets lie close together: their spread, from where one reaches 1 per μm to where all do, is 0.03 eV.", "Up to 12 eV, the mean ε₂, smoothed by 0.1 eV, has peaks of 7.6 at 6.8 eV and 3.0 at 11.0 eV.", "The onsets share the error of HSE06's gap. In our tests on crystals other than halides to which it gave 4 to 6 eV, HSE06 missed 14 measured band gaps by 0.4 eV on average, nearly always too narrow, and 28 edges of absorption by as much, either way.", "The remaining notes are on the crystal's structure and ground state.", "Another structure of this formula, one from the Materials Project in space group C2/c, lies 52 meV per atom below the crystal."]}, "run_times": {"this_property": ["HSE06 single point with band energies (3 atoms, 100 k-points, bands at 2 k-points): 4 s on 16 vCPUs (Intel Xeon).", "r²SCAN single point with independent-particle optics (3 atoms, 7×7×7 k-mesh, 26 bands, k·p interpolation between the k-points): 9 s on 4 vCPUs (AMD EPYC).", "r²SCAN single point with independent-particle optics (3 atoms, 7×7×7 k-mesh, 1 k-point for the optics, 12 empty bands): 2 s on 4 vCPUs (AMD EPYC).", "Together these used 1.8 vCPU-minutes."]}}